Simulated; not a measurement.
{"formula": "Ca2YTe3", "space_group": "Immm", "property": "plasma frequency and Fermi velocity", "method": {"name": "r²SCAN+rVV10", "program": "The DFT code and BoltzTraP2 26.3.1", "known_error": "In our tests on 28 metals, its plasma frequencies missed the measured ones by 13% in the median and were mostly too high, most of all in the magnets Fe and FeSn, at 1.7 and 2.6 times the measured."}, "notes": ["BoltzTraP2 interpolated the bands from 454 irreducible k-points. The sums over the Fermi surface are at 300 K, without spin–orbit coupling. The plasma frequency is Drude's, unscreened. All electrons are taken to have one mean free path λ, which isn't calculated. Correlations that make electrons heavier are left out."], "values": {"plasma_frequency_eV": 3.35, "rms_fermi_velocity_1e5_m_per_s": 6.09, "resistivity_times_mean_free_path_1e-16_ohm_m2": 27.7, "lowest_plasma_frequency_eV": 3.05, "highest_plasma_frequency_eV": 3.5, "resistivity_times_mean_free_path_along_best_axis_1e-16_ohm_m2": 24.9, "resistivity_times_mean_free_path_along_worst_axis_1e-16_ohm_m2": 32.2}, "structure": {"cell": {"a": 4.411, "b": 6.241, "c": 13.306}, "sites": [["Ca", "4i", 0, 0, 0.3322], ["Y", "2a", 0, 0, 0], ["Te", "2d", 0.5, 0, 0.5], ["Te", "4j", 0.5, 0, 0.1638]], "relaxed_in": "r²SCAN+rVV10", "starting_structure": "a calculated one from the Alexandria database"}, "ground_state": {"method": "r²SCAN+rVV10", "program": "dft", "energy_above_hull_meV_per_atom": 29, "magnetic_order": "none"}, "notes_on_the_results": {"notes": ["The plasma frequency is 3.50 eV along b, 3.49 along a and 3.05 along c, with a root mean square of 3.35. On their own k-mesh, these sums have 0.35 states per eV and atom at the Fermi level.", "The resistivity times λ is 24.9 × 10⁻¹⁶ Ω m² along a, 27.1 along b and 32.2 along c, with a harmonic mean of 27.7."]}, "run_times": {"this_property": ["r²SCAN+rVV10 single point with band energies (6 atoms, 243 k-points, bands at 77 k-points): 18 s on 4 vCPUs (AMD EPYC).", "r²SCAN+rVV10 single point with band energies, 4 runs (6 atoms, 243 k-points): from 8 s (bands at 192 k-points) to 11 s (bands at 320 k-points) on 16 vCPUs (AMD EPYC), summing to 38 s.", "BoltzTraP2, band interpolation and Boltzmann transport, 3 runs (6 atoms, 3 bands): from 4 s (77 irreducible k-points) to 4 s (454 irreducible k-points) on 4 vCPUs (AMD EPYC), summing to 12 s.", "Together these used 12 vCPU-minutes."]}}